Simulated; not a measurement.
{"material": "amorphous SiO₂/largely crystalline HfO₂ with an oxide layer of 50% Nd and 50% Sc, at 3.6×10¹⁴ cations/cm²", "family": "thinner and thicker dipole layers between amorphous silica and largely crystalline hafnia", "design": {"dopant": "Sc", "codopant": "Nd", "share": 50, "cations": 4}, "added_cations_1e14_per_cm2": {"Nd": 1.81, "Sc": 1.81}, "method": "Learned potentials made this structure. NEP89 quenched the two films, and PET-MAD relaxed them, and then, with every mass set to 25 u, melted the middle of the stack at 5000 K, held it at 3200 K for 4.5 ps, cooled it to 1400 K in 9 ps and then to 100 K, and relaxed it. r²SCAN in our DFT code at 500 eV (PAW, Γ point, dipole correction) then relaxed it for up to 12 steps, towards 0.12 eV/Å. Atoms tagged 0 stayed where the potentials put them, and those tagged 2 moved as one body. The undoped stacks' and crystalline oxides' values were calculated beforehand in our DFT code, with the same PAW files. A threshold shift is the vacuum step of a blank, which is the same stack with a layer of HfO₂, less this stack's. The learned potential is poor for open 4f shells, so it melted La in place of Nd, and only the DFT relaxation tells the two apart. There Nd is trivalent, with its 4f electrons held in the core, so their levels are left out of the gap. The blank's layer has as many cations as this one. What HSE06 adds to the blank is taken from a blank with eight. No cell was tested for whether bonds still join the silica to the hafnia.", "check_against_measurements": "At this dose the method failed its check. With La, Al and Y, mean shifts from the blank were 0.165 V off, where predicting no shift gives 0.166, though the three came out in the measured order. From the stack with no layer, which wasn't the check's zero, they were 0.05 V off. The measured values were interpolated or scaled from other doses, and the other elements and quantities are unchecked at this one. No measured shift was compared for Nd. Measured with Sc alone, in other stacks: −0.05 V for a whole film of its oxide, with fixed charge taken out (Adachi et al., ECS Transactions 11(4), 157, 2007).", "limits": "There is no silicon channel, gate metal or fixed charge, and the layer was put at the interface by hand. The potentials have no explicit long-range electrostatics. PET-MAD's energies favour large dipoles more than r²SCAN's do, so it probably exaggerates differences between layers. The slab's free faces can set its gap. The melt's height is fixed by an assumed volume for each oxide, which the added thickness mostly repeats.", "note": "This is one small glass. Its step scatters from glass to glass by 0.6 to 1.2 V, depending on the layer, so only the mean of many is a prediction. A state's shares are as our DFT code divides it among the atoms, and another division would give other shares.", "caution": "Some of these results are doubtful; see the notes after them.", "zero_of_the_shifts": "The blank only adds HfO₂ to HfO₂, which should shift nothing, yet its vacuum step lies 0.21 ± 0.05 V from that of the stack with no layer, for an unknown cause. So the zero of these shifts is unsure by about that much, and those from the blank were mostly more negative than the measured ones.", "threshold_shift_of_all_cells_V": {"mean": -0.239, "standard_error": 0.07, "cells": 127, "mean_from_the_stack_with_no_layer": -0.028}, "r2SCAN": {"vacuum_step_hafnia_less_silica_eV": 0.681, "slab_gap_eV": 2.87, "highest_filled_state_shares": {"Si": 0.0, "O": 0.95, "Hf": 0.04, "Sc": 0.0, "Nd": 0.0}, "lowest_empty_state_shares": {"Si": 0.33, "O": 0.66, "Hf": 0.0, "Sc": 0.0, "Nd": 0.01}, "threshold_shift_V": -2.488, "largest_force_left_eV_per_angstrom": 0.118, "dopants": {"Nd": {"effective_coordination_number": 5.03, "oxygen_bond_angstrom": 2.388, "share_of_its_oxygens_on_Si": 0.5, "share_of_its_oxygens_on_Hf": 0.6}, "Sc": {"effective_coordination_number": 5.24, "oxygen_bond_angstrom": 2.093, "share_of_its_oxygens_on_Si": 0.55, "share_of_its_oxygens_on_Hf": 0.55}}, "Si_O_Si_bridges": 42, "oxygens_on_one_Si": 11, "O_O_bonds": 0}, "structure_from_the_learned_potentials": {"cell_angstrom": [10.5, 10.5, 28.0], "elements": "Si O O Si O O Si O O O O O O O O O O O Si Si O Si O O O O Si Si O O Si O O Si Si O Si O Si Si O O O O Si Si O O O O O O O Si Si O O O Si Si Si O O Si O O O Si O O O Si O Hf Hf O Hf O O O Hf O O Hf O O O O O O Hf Hf Hf O O O O Hf O Hf Hf O O Hf Hf O O Hf O Hf Hf O Hf O Hf O Hf O O O O O Hf O O Hf O O O Hf O O O O O O O O O O O Hf O Hf Sc Nd O O Nd O O Sc O O", "tags": "1101100101110010011011110110010001000101000001111001001000110110100010101112221221122122211212112222111212211222211211112211221211212112212211121111111111", "positions_angstrom": [[2.467, 10.135, 11.115], [3.874, 6.734, 9.934], [6.627, 9.704, 5.594], [1.264, 2.354, 11.711], [7.263, 4.284, 13.083], [6.718, 4.893, 7.788], [4.509, 2.993, 8.501], [5.877, 2.933, 9.355], [7.6, 8.615, 7.886], [2.056, 1.18, 10.923], [4.599, 7.976, 12.181], [6.513, 7.93, 10.186], [5.556, 5.339, 5.45], [1.045, 4.351, 6.111], [3.757, 9.835, 10.095], [8.348, 3.036, 8.451], [1.243, 9.675, 5.725], [7.611, 4.519, 10.393], [9.744, 6.368, 11.041], [0.204, 8.68, 6.501], [2.777, 9.914, 12.649], [7.358, 0.533, 14.749], [5.334, 9.076, 16.979], [9.364, 7.551, 9.843], [4.457, 6.346, 7.57], [1.241, 2.194, 13.294], [5.134, 7.208, 10.914], [7.862, 9.688, 6.671], [9.864, 2.401, 6.414], [10.285, 5.16, 10.102], [4.021, 10.445, 8.61], [7.293, 3.114, 6.003], [2.915, 6.08, 5.477], [0.538, 3.706, 9.956], [3.371, 5.82, 8.633], [4.822, 3.277, 6.921], [7.117, 3.914, 9.031], [8.832, 9.78, 9.868], [1.555, 5.878, 6.367], [7.197, 5.186, 11.797], [3.652, 4.265, 9.05], [3.831, 10.454, 5.49], [1.917, 5.953, 7.948], [3.85, 1.557, 8.7], [6.113, 4.17, 6.449], [0.559, 6.833, 13.738], [1.807, 7.784, 14.066], [8.361, 6.306, 11.863], [8.923, 0.03, 14.96], [1.891, 1.73, 6.343], [5.171, 9.845, 7.629], [1.833, 3.766, 11.006], [8.015, 0.734, 7.159], [0.844, 2.901, 6.848], [7.866, 3.322, 14.272], [9.223, 9.119, 5.993], [2.683, 10.059, 7.775], [0.941, 3.118, 8.461], [10.316, 9.056, 9.632], [7.842, 8.49, 9.477], [2.395, 0.167, 6.288], [1.147, 5.31, 13.752], [7.455, 1.846, 13.778], [8.362, 2.306, 6.98], [1.059, 9.334, 10.575], [4.749, 7.971, 5.571], [0.517, 7.113, 6.11], [4.431, 6.442, 5.956], [5.708, 5.796, 11.58], [0.293, 8.938, 8.108], [10.32, 2.534, 10.866], [5.069, 9.499, 6.03], [2.832, 8.674, 17.513], [4.239, 7.3, 16.993], [8.908, 0.123, 17.078], [3.676, 9.015, 20.73], [4.794, 7.267, 21.019], [6.158, 0.264, 22.491], [10.294, 0.218, 18.851], [3.675, 5.52, 20.731], [4.791, 0.266, 21.016], [0.139, 9.297, 16.685], [3.376, 10.322, 15.254], [7.457, 9.009, 22.12], [3.676, 2.018, 20.729], [0.207, 7.235, 18.473], [8.926, 5.513, 20.731], [6.203, 2.01, 20.533], [8.601, 0.26, 22.542], [5.108, 7.257, 18.879], [8.899, 3.909, 16.811], [2.208, 9.014, 22.124], [0.885, 2.026, 18.18], [3.352, 3.767, 22.543], [1.381, 1.926, 16.144], [2.274, 0.478, 18.329], [8.601, 3.758, 22.54], [4.791, 3.768, 21.017], [8.606, 7.261, 22.548], [7.454, 2.009, 22.117], [1.176, 9.2, 18.429], [8.09, 8.708, 16.976], [8.234, 5.831, 17.053], [2.206, 2.016, 22.119], [9.473, 7.336, 16.689], [0.91, 3.766, 22.493], [8.928, 9.009, 20.73], [3.926, 3.992, 17.115], [9.821, 7.133, 14.733], [10.045, 7.261, 21.022], [10.041, 3.761, 21.017], [0.957, 9.004, 20.54], [7.456, 5.51, 22.12], [7.6, 0.264, 18.674], [6.654, 8.901, 18.529], [3.358, 7.268, 22.55], [6.304, 1.94, 18.334], [9.569, 2.025, 17.17], [4.657, 2.042, 17.023], [5.063, 0.273, 18.926], [6.204, 9.007, 20.535], [6.164, 7.261, 22.493], [3.916, 0.092, 17.178], [2.294, 3.54, 18.269], [6.16, 3.764, 22.491], [2.206, 5.516, 22.123], [0.246, 4.966, 16.589], [0.953, 2.01, 20.535], [7.628, 7.235, 19.029], [6.652, 5.546, 18.484], [6.204, 5.511, 20.535], [4.393, 7.452, 14.966], [0.954, 5.51, 20.537], [10.289, 3.791, 18.886], [5.089, 3.788, 18.904], [3.352, 0.267, 22.541], [8.925, 2.009, 20.727], [3.135, 4.19, 15.237], [0.914, 7.26, 22.498], [0.91, 0.266, 22.492], [7.076, 0.957, 16.346], [1.149, 5.281, 18.376], [2.844, 5.895, 17.516], [10.042, 0.26, 21.017], [1.099, 3.591, 14.934], [3.458, 5.914, 13.669], [0.249, 7.03, 12.078], [9.447, 3.536, 14.681], [1.2, 10.451, 14.62], [7.539, 3.624, 18.353], [7.209, 3.68, 15.687], [4.469, 9.232, 13.89], [5.345, 5.515, 16.899], [6.23, 10.062, 14.139]]}, "structure_after_r2SCAN": {"cell_angstrom": [10.5, 10.5, 28.0], "elements": "Si O O Si O O Si O O O O O O O O O O O Si Si O Si O O O O Si Si O O Si O O Si Si O Si O Si Si O O O O Si Si O O O O O O O Si Si O O O Si Si Si O O Si O O O Si O O O Si O Hf Hf O Hf O O O Hf O O Hf O O O O O O Hf Hf Hf O O O O Hf O Hf Hf O O Hf Hf O O Hf O Hf Hf O Hf O Hf O Hf O O O O O Hf O O Hf O O O Hf O O O O O O O O O O O Hf O Hf Sc Nd O O Nd O O Sc O O", "tags": "1101100101110010011011110110010001000101000001111001001000110110100010101112221221122122211212112222111212211222211211112211221211212112212211121111111111", "positions_angstrom": [[2.473, 10.019, 11.062], [3.87, 6.698, 9.926], [6.627, 9.704, 5.594], [1.24, 2.189, 11.609], [7.269, 4.114, 12.97], [6.718, 4.893, 7.788], [4.509, 2.993, 8.501], [5.881, 2.936, 9.346], [7.6, 8.615, 7.886], [2.0, 1.032, 10.772], [4.586, 7.913, 12.097], [6.525, 7.84, 10.138], [5.556, 5.339, 5.45], [1.045, 4.351, 6.111], [3.786, 9.772, 10.057], [8.348, 3.036, 8.451], [1.243, 9.675, 5.725], [7.632, 4.576, 10.341], [9.734, 6.295, 11.007], [0.204, 8.68, 6.501], [2.782, 9.815, 12.584], [7.512, 0.302, 14.477], [5.444, 8.83, 16.718], [9.349, 7.468, 9.788], [4.457, 6.346, 7.57], [1.248, 1.951, 13.168], [5.157, 7.14, 10.878], [7.862, 9.688, 6.671], [9.864, 2.401, 6.414], [10.279, 5.092, 10.062], [4.021, 10.445, 8.61], [7.293, 3.114, 6.003], [2.915, 6.08, 5.477], [0.522, 3.645, 9.958], [3.371, 5.82, 8.633], [4.822, 3.277, 6.921], [7.117, 3.914, 9.031], [8.842, 9.707, 9.889], [1.555, 5.878, 6.367], [7.207, 5.137, 11.792], [3.652, 4.265, 9.05], [3.831, 10.454, 5.49], [1.917, 5.953, 7.948], [3.85, 1.557, 8.7], [6.113, 4.17, 6.449], [0.653, 6.641, 13.601], [1.929, 7.548, 13.928], [8.379, 6.248, 11.878], [9.09, -0.17, 14.676], [1.891, 1.73, 6.343], [5.171, 9.845, 7.629], [1.835, 3.619, 10.968], [8.015, 0.734, 7.159], [0.844, 2.901, 6.848], [7.935, 3.089, 14.084], [9.223, 9.119, 5.993], [2.683, 10.059, 7.775], [0.941, 3.118, 8.461], [10.313, 8.976, 9.637], [7.853, 8.436, 9.47], [2.395, 0.167, 6.288], [1.211, 5.113, 13.518], [7.562, 1.631, 13.506], [8.362, 2.306, 6.98], [1.086, 9.176, 10.548], [4.749, 7.971, 5.571], [0.517, 7.113, 6.11], [4.431, 6.442, 5.956], [5.708, 5.728, 11.565], [0.293, 8.938, 8.108], [10.286, 2.444, 10.799], [5.069, 9.499, 6.03], [2.965, 8.41, 17.342], [4.356, 7.042, 16.778], [9.034, -0.107, 16.824], [3.81, 8.753, 20.473], [4.927, 7.005, 20.762], [6.292, 0.002, 22.234], [10.402, -0.037, 18.599], [3.808, 5.258, 20.474], [4.925, 0.004, 20.76], [0.263, 9.065, 16.434], [3.459, 10.105, 15.099], [7.591, 8.747, 21.863], [3.81, 1.756, 20.472], [0.323, 6.975, 18.218], [9.06, 5.251, 20.474], [6.336, 1.748, 20.276], [8.735, -0.002, 22.285], [5.259, 7.0, 18.626], [9.011, 3.646, 16.595], [2.342, 8.752, 21.867], [1.007, 1.777, 17.969], [3.486, 3.506, 22.286], [1.525, 1.7, 15.921], [2.376, 0.223, 18.112], [8.735, 3.496, 22.284], [4.925, 3.507, 20.76], [8.74, 7.0, 22.291], [7.587, 1.747, 21.86], [1.286, 8.946, 18.187], [8.182, 8.506, 16.697], [8.345, 5.549, 16.793], [2.339, 1.754, 21.862], [9.527, 7.106, 16.524], [1.043, 3.504, 22.236], [9.062, 8.747, 20.473], [4.056, 3.732, 16.864], [9.91, 6.904, 14.579], [10.179, 6.999, 20.765], [10.175, 3.499, 20.761], [1.09, 8.743, 20.283], [7.59, 5.248, 21.863], [7.728, 0.035, 18.407], [6.77, 8.674, 18.27], [3.491, 7.006, 22.293], [6.432, 1.701, 18.087], [9.724, 1.775, 16.908], [4.777, 1.781, 16.788], [5.213, 0.008, 18.68], [6.338, 8.746, 20.279], [6.298, 7.0, 22.236], [4.024, -0.16, 17.001], [2.425, 3.285, 18.023], [6.293, 3.502, 22.234], [2.339, 5.255, 21.866], [0.389, 4.667, 16.344], [1.086, 1.748, 20.278], [7.781, 7.001, 18.714], [6.773, 5.295, 18.236], [6.337, 5.25, 20.278], [4.51, 7.211, 14.764], [1.088, 5.248, 20.28], [10.413, 3.537, 18.632], [5.212, 3.54, 18.637], [3.486, 0.006, 22.284], [9.059, 1.747, 20.47], [3.241, 3.984, 14.974], [1.048, 6.999, 22.241], [1.044, 0.004, 22.235], [7.221, 0.707, 16.067], [1.285, 5.02, 18.137], [2.958, 5.634, 17.259], [10.176, -0.002, 20.761], [1.198, 3.406, 14.765], [3.49, 5.747, 13.496], [0.293, 6.954, 11.971], [9.51, 3.346, 14.445], [1.285, 10.308, 14.48], [7.674, 3.365, 18.14], [7.28, 3.367, 15.514], [4.577, 9.049, 13.819], [5.464, 5.259, 16.654], [6.4, 9.812, 13.871]]}, "notes_on_the_results": {"known_limit": "Where our DFT code holds a lanthanide's 4f shell in the core, it uses pslibrary's PAW files with an added f projector. That projector was set by agreement with VASP, so a repeat in VASP isn't wholly independent. "}, "run_times": ["melt and quench of 2 cells with the learned potential PET-MAD, 64 runs (154 atoms): 2,997 to 4,966 s each on 4 vCPUs (AMD EPYC, Intel Xeon).", "r²SCAN relaxation in our DFT code, 128 runs (154 atoms): 98 to 805 s each on 16 vCPUs (AMD EPYC, Intel Xeon).", "HSE06 single point in our DFT code, 4 runs (154 atoms): 372 to 585 s each on 16 vCPUs (AMD EPYC)."]}